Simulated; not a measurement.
{"formula": "Cs2Cd3Te4", "space_group": "Ibam", "property": "relaxed structure and ground state", "method": {"name": "r²SCAN", "program": "dft", "spin_orbit_shift_from": {"band gap": "r²SCAN+SOC", "formation energy": "r²SCAN+SOC"}, "in_general": "The crystal is relaxed with density functional theory in a plane-wave PAW code, using r²SCAN, a meta-GGA functional, with spin. DFT starts from a learned potential's guess (PET-MAD or PET-OMat) where that lies near the starting structure, and from the starting structure too where the guess goes far. A few collinear magnetic orders are tried wherever a moment survives, and the relaxation keeps the starting symmetry unless such an order lowers it. All this is at 0 K, for perfectly ordered crystals, without zero-point energy, spin–orbit coupling, a Hubbard U or long-range dispersion forces."}, "caution": "Some of these results are doubtful; see the notes after them.", "structure": {"cell": {"a": 6.808, "b": 13.27, "c": 15.718}, "sites": [["Cs", "8j", 0.231, 0.3778, 0], ["Cd", "4a", 0, 0, 0.25], ["Cd", "8g", 0, 0.2727, 0.25], ["Te", "16k", 0.2244, 0.8688, 0.3571]], "relaxed_in": "r²SCAN", "starting_structure": "a measured one from the Crystallography Open Database", "before_relaxation": {"space_group": "Ibam", "cell": {"a": 6.667, "b": 13.01, "c": 15.39}, "sites": [["Cs", "8j", 0.2312, 0.378, 0], ["Cd", "4a", 0, 0, 0.25], ["Cd", "8g", 0, 0.2719, 0.25], ["Te", "16k", 0.2264, 0.8697, 0.3593]]}}, "values": {"volume_Å3_per_atom": 39.45, "density_g_per_cm3": 5.21, "formation_energy_eV_per_atom": -0.892, "cohesive_energy_eV_per_atom": 2.41, "band_gap_eV": 2.18, "least_direct_gap_eV": 2.18, "formation_energy_with_spin_orbit_eV_per_atom": -0.886, "band_gap_with_spin_orbit_eV": 1.95, "magnetic_order": "none"}, "measured": ["Measured at an unlisted temperature: a = 6.667 Å, b = 13.010 Å and c = 15.390 Å (Narducci and Ibers, Journal of Alloys and Compounds 306, 170, 2000; COD 1521662). The relaxed volume is 6.4% larger. In the measured cell, the relaxed fractional coordinates put every atom within 0.04 Å of its measured place."], "notes_on_the_results": {"notes": ["Relaxed Cs₂Cd₃Te₄: space group Ibam, 18 atoms in the primitive cell, 39.45 Å³ per atom, 5.21 g/cm³", "Neighbours: Cs has 8 Te at 3.97 to 4.12 Å [CsTe₈ cube]. Cd1 has 4 Te at 2.86 Å [CdTe₄ tetrahedron, angles 105 to 116°]. Cd2 has 4 Te (2 at 2.83 and 2 at 2.95 Å) and 2 Cd at 3.46 Å [CdTe₄ tetrahedron, angles 101 to 126°]. Te has 3 Cd (1 at 2.83, 1 at 2.86 and 1 at 2.95 Å) and 4 Cs at 3.97 to 4.12 Å.", "Formation energy: −0.892 eV per atom, from bcc Cs (space group Im-3m), hcp Cd (space group P6_3/mmc) and trigonal Te (space group P3_121).", "Magnetism: no moments survive from a start with parallel spins.", "Band gap (r²SCAN): 2.18 eV, direct, at Γ.", "Band gap in r²SCAN, with spin–orbit coupling: 1.95 eV, against 2.18 eV without it. The edges weren't searched for, so the gap with it may be narrower. With it the gap is direct, or nearly so.", "In r²SCAN the coupling raises the formation energy by 0.006 eV per atom, to −0.886."], "on_the_method": {"caveats": ["The edges weren't searched for, so the gap with spin–orbit coupling may be narrower. With it the gap is direct, or nearly so."]}}, "run_times": {"this_calculation": ["r²SCAN single point, 2 runs (18 atoms): 21 s (16 k-points) and 1.8 min (24 k-points, spin-polarised) on 4 vCPUs (Intel Xeon).", "r²SCAN relaxation, 2 runs (18 atoms): 9 s (72 k-points, 2 steps) and 13 s (24 k-points, 5 steps) on 16 vCPUs (AMD EPYC).", "r²SCAN single point with band energies (18 atoms, 24 k-points, bands at 29 k-points): 26 s on 16 vCPUs (Intel Xeon).", "r²SCAN single point with band energies (18 atoms, 24 k-points, bands at 4 k-points): 49 s on 4 vCPUs (Intel Xeon).", "r²SCAN+SOC single point with band energies (18 atoms, 16 k-points, bands at 8 k-points): 35 s on 16 vCPUs (Intel Xeon).", "Together these used 34 vCPU-minutes."]}}